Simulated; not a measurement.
{"formula": "Sr6PdAg2", "space_group": "P2_1/c", "property": "Bader charges", "method": {"name": "r²SCAN, with Bader's analysis of the density", "program": "our DFT code", "known_error": "In our tests on over 100 crystals, our DFT code's and VASP's mean charges of an element differed by 0.01 e in the median, and by about 0.3 e at most, in perchlorates, where our DFT code's match a calculation with all the electrons."}, "notes": ["Sites are numbered by element in the order of the structure's list, and are given only where an element's atoms differ by 0.05 e or more.", "A Bader charge is not an oxidation state: in a salt it's usually smaller, and in an alloy it also counts how the atoms share the space.", "Our own script averages the atoms' charges, and gives any maximum of the density on a bond between two like atoms of a non-metal or metalloid to those atoms.", "Electrons between the atoms, as in an electride, count as an atom's unless the density has a maximum there."], "values": {"mean_charges_e": {"Sr": 1.04, "Pd": -2.12, "Ag": -2.05}, "charges_of_unlike_sites_e": {"Sr1": 1.07, "Sr2": 1.0, "Sr3": 1.04}, "mean_basin_volumes_Å3": {"Sr": 31.0, "Pd": 47.3, "Ag": 60.0}}, "structure": {"cell": {"a": 7.522, "b": 8.456, "c": 13.404, "beta": 124.03}, "sites": [["Sr", "4e", 0.0975, 0.1847, 0.4347], ["Sr", "4e", 0.2631, 0.6721, 0.4336], ["Sr", "4e", 0.3945, 0.0407, 0.2482], ["Pd", "2a", 0, 0, 0], ["Ag", "4e", 0.1957, 0.1147, 0.7461]], "relaxed_in": "r²SCAN", "starting_structure": "a calculated one from the Alexandria database"}, "ground_state": {"method": "r²SCAN", "program": "our DFT code", "energy_above_hull_meV_per_atom": 25, "magnetic_order": "none"}, "run_times": {"this_property": ["Our DFT code, r²SCAN single point with Bader charges (18 atoms, 140 k-points): 54 s on 16 vCPUs (Intel Xeon)."]}}